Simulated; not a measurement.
{"formula": "Co3Pd3Pt2", "space_group": "Cmmm", "property": "Bader charges", "method": {"name": "r²SCAN, with Bader's analysis of the density", "program": "our DFT code", "known_error": "In our tests on over 100 crystals, our DFT code's and VASP's mean charges of an element differed by 0.01 e in the median, and by about 0.3 e at most, in perchlorates, where our DFT code's match a calculation with all the electrons."}, "notes": ["Sites are numbered by element in the order of the structure's list, and are given only where an element's atoms differ by 0.05 e or more.", "A Bader charge is not an oxidation state: in a salt it's usually smaller, and in an alloy it also counts how the atoms share the space.", "Our own script averages the atoms' charges, and gives any maximum of the density on a bond between two like atoms of a non-metal or metalloid to those atoms.", "Electrons between the atoms, as in an electride, count as an atom's unless the density has a maximum there.", "The values leave out spin–orbit coupling.", "The remaining notes are on the crystal's structure and ground state.", "r²SCAN puts the magnetic metals Cr, Fe and Co too low in energy beside many of their compounds, so one that has been made can seem unstable, most of all where that element is among its competing phases.", "r²SCAN can give a metal moments that are too large, or that the real one lacks, and can choose the wrong order."], "values": {"mean_charges_e": {"Co": 0.56, "Pd": -0.17, "Pt": -0.58}, "charges_of_unlike_sites_e": {"Pd1": -0.11, "Pd2": -0.2}, "mean_basin_volumes_Å3": {"Co": 10.5, "Pd": 14.7, "Pt": 17.4}}, "structure": {"cell": {"a": 7.608, "b": 7.812, "c": 3.717}, "sites": [["Co", "2a", 0, 0, 0], ["Co", "4j", 0, 0.2468, 0.5], ["Pd", "2b", 0.5, 0, 0], ["Pd", "4h", 0.2384, 0, 0.5], ["Pt", "4e", 0.25, 0.25, 0]], "relaxed_in": "r²SCAN", "starting_structure": "a calculated one from the Open Quantum Materials Database"}, "ground_state": {"method": "r²SCAN", "program": "our DFT code", "energy_above_hull_meV_per_atom": 33, "magnetic_order": "ferromagnetic"}, "run_times": {"this_property": ["Our DFT code, r²SCAN single point with Bader charges (8 atoms, 800 k-points, spin-polarised): 44 s on 16 vCPUs (AMD EPYC)."]}}